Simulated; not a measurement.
{"film": "amorphous Zr₂Al₂O₇", "gas": "H₂", "bond": "Al–O", "reaction": "Al–O + H₂ → Al–H + H–O", "method": "Plane-wave PAW DFT in VASP 6.6.1, at Γ, in fixed periodic cells with one molecule and no spin. The learned potential PET-MAD, with D3(BJ), proposed paths from each bond's roomiest sides, chose the bonds that DFT repeats, and chose the optimiser's steps. r²SCAN+rVV10 converged every minimum and saddle on its own forces at 400 eV, and relaxed down both sides of each saddle. Vibrations, and the energies that an outcome or a doubt quotes, are also at those settings. The other energies are single points at those structures, at 600 eV and with harder PAW datasets for most non-metals, in r²SCAN+rVV10, r²SCAN, rev-vdW-DF2 and PBE0-D3(BJ), of which the last three may prefer other structures. The top and the products were also tried as a triplet and with opposed spins, in r²SCAN+rVV10.", "cells": "The film is modelled by 6 periodic cells, with no surface, which were chosen from 8 for a low energy and a wide gap. First the learned potential PET-MAD-S 1.6 quenched them from the melt at a median of about 60 K/ps, with springs to keep hot anions from pairing. r²SCAN, in an earlier build of our DFT code, then aged each by keeping whichever of over 100 local disturbances lowered it, and r²SCAN+rVV10 relaxed it to zero stress. This record uses 3 of them, with their atoms relaxed again in VASP.", "atoms_in_a_cell": {"Al": 20, "O": 70, "Zr": 20}, "check_against_measurements": "These reactions missed our check against the literature, which is thin, and covers only H₂O and H₂ at Si–O, Ge–O, Si–Si and Si–N. With zero-point energies, r²SCAN+rVV10's lowest energies of reaction were 0.5 to 1.6 eV under four measured enthalpies, in silica, a sodium silicate and amorphous silicon, with one sign right. That mean error of 1.1 eV, or 530% of their size, misses both our first mark of 35% and the looser 0.3 eV that replaced it. Looking afterwards, we found each measured value between our lowest and typical ones, so these quickly made cells' most strained bonds are probably weaker than those that such measurements see. Only two of three measured orders were right, as H₂ came out harder to free from silicon than from its nitride. Two barriers met their mark of 25% on average, which says little: H₂'s release from silicon was 36% too high, and SiO₂'s typical barrier for H₂O matched a value that a model only extrapolates from the growth of cracks.", "known_errors": "In 14 such reactions of small molecules, all four functionals put the top too low against CCSD(T), by 0.16 to 0.23 eV on average (12 to 18%). So their agreement doesn't bound the error, and a rate may be 10³ to 10⁴ times too high at 25 °C, though tunnelling would raise the true one. Their energies of reaction were 0.03 to 0.05 eV off (4 to 8%). At 26 bonds in films, none of them a sulphide or selenide, our second DFT code agreed in r²SCAN+rVV10 to about 0.01 eV (1 to 2%). So did a 2×2×2 mesh, but for In₂O₃ and silicon's Si–Si, where it was 0.05 to 0.08 eV higher (3 to 13%). The search can miss the molecule's lowest pose near a bond, which leaves a barrier too low. The rest is by the learned potential. In a cell twice as wide, tops moved by 0.05 eV on average (3%) and products by 0.08 eV (13%), mostly down. The choice of random bonds leaves a typical value unsure by about 0.2 eV (11% of a top, and 27% of an energy of reaction), and a lowest value depends on these cells' few most strained bonds. The search is less sure in a film with a metal. In three of six such cases, twice the effort found a top or products 0.3 to 0.4 eV lower (about half the lowest values' mean size). It moved medians by up to 0.4 eV (45% of their mean size) for H₂O, and by up to 1.9 eV (160%) for HBr in Al₂O₃, so a large molecule's typical values in a dense film mean little.", "definitions": "The molecule H–Y splits across one of the film's bonds M–X, to give M–Y and X–H. Here M is Al, X is O, and Y is the molecule's other H. At a metal, Y usually ends among several cations, of which M is only one and needn't be the nearest, so a film's different bonds can give much the same products. Energies over the free gas include the strain of making room in a cell of fixed volume, which a surface would spare, and which can outweigh the bonds' own energies in a dense film or for a large molecule. The molecule reacts alone, inside the film. A second molecule, a surface, a charge or a radical can lower the barrier greatly. Other reactions, as where H goes to an atom that isn't bonded to M, weren't searched, and may be easier or end lower. These products too may lie lower once they have moved further apart. The top is the path's highest saddle, and the barrier counts from the lowest minimum found before it, which is usually the intact molecule near the bond or bound to M. Its way through the film to that minimum isn't included, and may be the slower step. The potential also proposed other forms of the molecule and of the products near the path's two ends, and the ways between those and the path weren't followed. The energy of reaction is that of the products' lowest form found. Where the film relaxed lower once the gas was taken away, energies count from that. Rates are for one bond, by harmonic transition-state theory, with no tunnelling or back reaction. Only the molecule, M, X and X's own H vibrate, none more softly than 60 cm⁻¹. A prefactor goes with the barrier as given, and so holds the zero-point term. The rate at 1 bar is the rate once there times the chance that a molecule is there, in equilibrium with an ideal gas, and free energies have each gas at 1 bar. The film needn't last at these temperatures.", "search": "The cells have 289 such bonds. The potential searched 24 at random, and 24 more whose tops or products were their cell's lowest in a quicker look at the rest. At the random ones it found a saddle at 15, products that didn't last at 7 and the molecule splitting at another bond first at 2. Those counts aren't DFT's.", "summary_eV": {"the lowest top over the free gas": {"r²SCAN+rVV10": 1.26, "r²SCAN": 1.38, "rev-vdW-DF2": 1.31, "PBE0-D3(BJ)": 1.12}, "the barrier at the bond with the lowest top": {"r²SCAN+rVV10": 0.33, "r²SCAN": 0.33, "rev-vdW-DF2": 0.29, "PBE0-D3(BJ)": 0.33}, "the lowest energy of reaction": {"r²SCAN+rVV10": 0.77, "r²SCAN": 0.89, "rev-vdW-DF2": 0.9, "PBE0-D3(BJ)": 0.55}, "a typical top over the free gas": {"r²SCAN+rVV10": 2.1, "r²SCAN": 2.22, "rev-vdW-DF2": 2.17, "PBE0-D3(BJ)": 1.97, "note": "It's over 3 bonds. The potential found a path of this reaction's own at only 15 of 24 random bonds. M and X stay bonded at 1 of them. A doubt at one of them: The path's own end is only 0.10 eV under its top, so the way on to the products' lowest form may pass higher."}, "a typical barrier": {"note": "None is given at a metal, where it would mostly measure dragging a bound molecule from another cation to a crowded bond."}, "a typical energy of reaction": {"r²SCAN+rVV10": 1.32, "r²SCAN": 1.45, "rev-vdW-DF2": 1.39, "PBE0-D3(BJ)": 1.15, "note": "It's over 3 bonds. The potential found a path of this reaction's own at only 15 of 24 random bonds. M and X stay bonded at 1 of them."}}, "methods_agree_on": {"the sign of the lowest energy of reaction": true, "the sign of a typical energy of reaction": true, "the order of the bonds' tops": false, "the order of their energies of reaction": true}, "bonds": [{"cell": 1, "atoms_M_and_X": [20, 63], "chosen_for": "being typical", "outcome": "The path has one saddle. The products' lowest form is 0.59 eV under the path's own end.", "over_the_free_gas_and_the_bare_film_eV": {"before the top": {"r²SCAN+rVV10": 0.99, "r²SCAN": 1.1, "rev-vdW-DF2": 1.16, "PBE0-D3(BJ)": 0.78}, "top": {"r²SCAN+rVV10": 1.98, "r²SCAN": 2.08, "rev-vdW-DF2": 2.13, "PBE0-D3(BJ)": 1.78}, "products": {"r²SCAN+rVV10": 1.27, "r²SCAN": 1.39, "rev-vdW-DF2": 1.42, "PBE0-D3(BJ)": 1.04}}, "barrier_eV": {"r²SCAN+rVV10": 0.99, "r²SCAN": 0.99, "rev-vdW-DF2": 0.97, "PBE0-D3(BJ)": 1.0}, "r²SCAN+rVV10": {"zero-point_energies_to_add_eV": {"before the top": 0.2, "top": 0.19, "products": 0.28}, "top's_imaginary_wavenumber_with_the_rest_of_the_film_held_per_cm": 277, "bare_film": {"M's_neighbours_Å": "O 1.72, O 1.74, O 1.77, O 1.85, O 2.08", "X's_neighbours_Å": "Al 1.94, Al 2.08, Zr 2.14, Zr 2.24", "angles_at_X_from_M_degrees": [91, 94, 109], "distances_Å": {"M–X": 2.08}, "Bader_charges": {"M": 2.49, "X": -1.51}, "gap_at_Γ_eV": {"r²SCAN+rVV10": 4.29, "PBE0-D3(BJ)": 6.2}}, "before the top": {"distances_Å": {"M–X": 2.62, "M–Y": 2.91, "Y–H": 0.74, "X–H": 2.81}, "Bader_charges": {"M": 2.47, "X": -1.44, "Y": -0.04, "H": 0.0}, "Y's_neighbours_Å": "H 0.74", "gap_at_Γ_eV": {"r²SCAN+rVV10": 4.38, "PBE0-D3(BJ)": 6.28}}, "top": {"distances_Å": {"M–X": 3.11, "M–Y": 1.94, "Y–H": 0.9, "X–H": 1.3}, "Bader_charges": {"M": 2.47, "X": -1.38, "Y": -0.38, "H": 0.3}, "other_bonds_changed": {"made": {"O–Zr": 1, "Zr–H(Y)": 1}}, "gap_at_Γ_eV": {"r²SCAN+rVV10": 4.39, "PBE0-D3(BJ)": 6.22}}, "products": {"distances_Å": {"M–X": 3.19, "M–Y": 1.79, "Y–H": 3.12, "X–H": 0.97}, "Bader_charges": {"M": 2.47, "X": -1.39, "Y": -0.62, "H": 0.59}, "Y's_neighbours_Å": "Al 1.79, Zr 1.90", "other_bonds_changed": {"made": {"Zr–H(Y)": 1}}, "gap_at_Γ_eV": {"r²SCAN+rVV10": 4.35, "PBE0-D3(BJ)": 6.16}}, "atoms_about_M_at_the_top_Å": "Al(M) 0.00 0.00 0.00; O -1.61 0.27 -0.46; O 0.51 -1.61 -0.39; O 0.77 0.58 1.46; O 1.04 0.92 -1.08; H(Y) -0.80 -0.70 1.63; H(H) -1.00 -1.45 1.19; Zr 2.80 0.19 0.99; O(X) -1.59 -2.55 0.80; Zr -2.86 -1.42 -0.62; Al -0.07 -3.32 -0.05; Al 0.59 0.93 3.22; Zr -1.99 -1.56 2.92; O -0.93 0.06 3.76; O -3.63 -1.24 1.51; O -2.09 -3.12 -1.77; O -0.29 -2.56 3.56; O -0.95 -4.89 -0.14; Al -4.27 -3.08 1.64; O -3.09 -3.32 3.14", "rates": {"25 °C": {"log10_prefactor_per_s": 12.9, "log10_rate_once_there_per_s": -3.9, "log10_rate_at_1_bar_per_s": -29.2, "its_range_over_the_methods": [-31.7, -25.7], "free_energy_of_reaction_eV": 1.85}, "400 °C": {"log10_prefactor_per_s": 12.8, "log10_rate_once_there_per_s": 5.3, "log10_rate_at_1_bar_per_s": -9.4, "its_range_over_the_methods": [-10.5, -7.9], "free_energy_of_reaction_eV": 2.36}, "900 °C": {"log10_prefactor_per_s": 12.6, "log10_rate_once_there_per_s": 8.4, "log10_rate_at_1_bar_per_s": -2.7, "its_range_over_the_methods": [-3.4, -1.8], "free_energy_of_reaction_eV": 3.05}}}, "doubts": ["Some of these results are doubtful; see the notes after them."], "notes_on_the_results": {"doubts": ["The path's own end is only 0.10 eV under its top, so the way on to the products' lowest form may pass higher."]}}, {"cell": 2, "atoms_M_and_X": [2, 46], "chosen_for": "low products", "outcome": "The path has one saddle. M and X stay bonded in the products.", "over_the_free_gas_and_the_bare_film_eV": {"before the top": {"r²SCAN+rVV10": 0.94, "r²SCAN": 1.05, "rev-vdW-DF2": 1.02, "PBE0-D3(BJ)": 0.79}, "top": {"r²SCAN+rVV10": 1.75, "r²SCAN": 1.87, "rev-vdW-DF2": 1.86, "PBE0-D3(BJ)": 1.61}, "products": {"r²SCAN+rVV10": 0.89, "r²SCAN": 1.0, "rev-vdW-DF2": 1.0, "PBE0-D3(BJ)": 0.65}}, "barrier_eV": {"r²SCAN+rVV10": 0.82, "r²SCAN": 0.81, "rev-vdW-DF2": 0.85, "PBE0-D3(BJ)": 0.82}, "r²SCAN+rVV10": {"zero-point_energies_to_add_eV": {"before the top": 0.23, "top": 0.17, "products": 0.27}, "top's_imaginary_wavenumber_with_the_rest_of_the_film_held_per_cm": 383, "bare_film": {"M's_neighbours_Å": "O 1.79, O 1.81, O 1.85, O 1.86, O 2.04", "X's_neighbours_Å": "Al 1.78, Al 1.81, Zr 2.21", "angles_at_X_from_M_degrees": [104, 136], "distances_Å": {"M–X": 1.81}, "Bader_charges": {"M": 2.5, "X": -1.57}, "gap_at_Γ_eV": {"r²SCAN+rVV10": 4.17, "PBE0-D3(BJ)": 6.1}}, "before the top": {"distances_Å": {"M–X": 1.87, "M–Y": 2.06, "Y–H": 0.77, "X–H": 2.19}, "Bader_charges": {"M": 2.5, "X": -1.55, "Y": 0.08, "H": -0.15}, "Y's_neighbours_Å": "H 0.77, Al 2.06, Zr 2.31", "gap_at_Γ_eV": {"r²SCAN+rVV10": 4.21, "PBE0-D3(BJ)": 6.14}}, "top": {"distances_Å": {"M–X": 2.45, "M–Y": 1.71, "Y–H": 0.97, "X–H": 1.23}, "Bader_charges": {"M": 2.48, "X": -1.4, "Y": -0.51, "H": 0.36}, "gap_at_Γ_eV": {"r²SCAN+rVV10": 4.15, "PBE0-D3(BJ)": 5.95}}, "products": {"distances_Å": {"M–X": 2.05, "M–Y": 1.66, "Y–H": 2.75, "X–H": 0.99}, "Bader_charges": {"M": 2.48, "X": -1.51, "Y": -0.69, "H": 0.66}, "Y's_neighbours_Å": "Al 1.66, Zr 2.09", "other_bonds_changed": {"made": {"Zr–H(Y)": 1}}, "gap_at_Γ_eV": {"r²SCAN+rVV10": 3.76, "PBE0-D3(BJ)": 5.51}}, "atoms_about_M_at_the_top_Å": "Al(M) 0.00 0.00 0.00; H(Y) 1.43 -0.60 -0.73; O -1.50 0.77 0.56; O 0.95 0.82 1.29; H(H) 0.76 -1.07 -1.25; O -0.18 1.01 -1.53; O -0.30 -1.59 1.02; O(X) -0.16 -1.77 -1.68; Al -0.64 2.05 1.59; Al 1.30 1.79 -1.98; O 2.57 1.80 -0.73; Zr -1.26 -3.11 -0.38; O 3.08 -1.39 0.50; O 1.13 -3.44 -0.19; O 2.17 0.51 -2.86; Al 1.18 -2.91 -2.09; Zr 3.70 0.12 -1.39; Al -2.40 -1.35 -2.97; O 2.93 -2.43 -1.93; O -1.13 -1.19 -4.15; O -2.40 -2.99 -2.29; O 1.57 -2.55 -3.87; O 0.03 -4.39 -2.18", "rates": {"25 °C": {"log10_prefactor_per_s": 13.7, "log10_rate_once_there_per_s": -0.1, "log10_rate_at_1_bar_per_s": -25.0, "its_range_over_the_methods": [-26.9, -22.6], "free_energy_of_reaction_eV": 1.46}, "400 °C": {"log10_prefactor_per_s": 13.3, "log10_rate_once_there_per_s": 7.2, "log10_rate_at_1_bar_per_s": -7.6, "its_range_over_the_methods": [-8.5, -6.5], "free_energy_of_reaction_eV": 1.97}, "900 °C": {"log10_prefactor_per_s": 13.1, "log10_rate_once_there_per_s": 9.6, "log10_rate_at_1_bar_per_s": -1.7, "its_range_over_the_methods": [-2.2, -1.1], "free_energy_of_reaction_eV": 2.67}}}}, {"cell": 2, "atoms_M_and_X": [2, 63], "chosen_for": "a low top", "outcome": "The path has one saddle. With the rest of the film held, the reacting atoms have no unstable vibration at the top, so their softest stands in for it, and any rate is rougher.", "over_the_free_gas_and_the_bare_film_eV": {"before the top": {"r²SCAN+rVV10": 0.94, "r²SCAN": 1.05, "rev-vdW-DF2": 1.02, "PBE0-D3(BJ)": 0.79}, "top": {"r²SCAN+rVV10": 1.26, "r²SCAN": 1.38, "rev-vdW-DF2": 1.31, "PBE0-D3(BJ)": 1.12}, "products": {"r²SCAN+rVV10": 0.77, "r²SCAN": 0.89, "rev-vdW-DF2": 0.9, "PBE0-D3(BJ)": 0.55}}, "barrier_eV": {"r²SCAN+rVV10": 0.33, "r²SCAN": 0.33, "rev-vdW-DF2": 0.29, "PBE0-D3(BJ)": 0.33}, "r²SCAN+rVV10": {"zero-point_energies_to_add_eV": {"before the top": 0.23, "top": 0.2, "products": 0.25}, "bare_film": {"M's_neighbours_Å": "O 1.79, O 1.81, O 1.85, O 1.86, O 2.04", "X's_neighbours_Å": "Al 1.86, Al 2.03, Zr 2.24, Zr 2.33", "angles_at_X_from_M_degrees": [90, 132, 140], "distances_Å": {"M–X": 1.86}, "Bader_charges": {"M": 2.5, "X": -1.53}, "gap_at_Γ_eV": {"r²SCAN+rVV10": 4.17, "PBE0-D3(BJ)": 6.1}}, "before the top": {"distances_Å": {"M–X": 1.91, "M–Y": 1.97, "Y–H": 0.77, "X–H": 2.27}, "Bader_charges": {"M": 2.5, "X": -1.52, "Y": -0.14, "H": 0.08}, "Y's_neighbours_Å": "H 0.77, Al 1.97, Zr 2.31", "gap_at_Γ_eV": {"r²SCAN+rVV10": 4.21, "PBE0-D3(BJ)": 6.14}}, "top": {"distances_Å": {"M–X": 2.52, "M–Y": 1.79, "Y–H": 0.81, "X–H": 1.55}, "Bader_charges": {"M": 2.5, "X": -1.39, "Y": -0.32, "H": 0.22}, "gap_at_Γ_eV": {"r²SCAN+rVV10": 4.26, "PBE0-D3(BJ)": 6.17}}, "products": {"distances_Å": {"M–X": 3.03, "M–Y": 1.7, "Y–H": 1.21, "X–H": 1.03}, "Bader_charges": {"M": 2.47, "X": -1.4, "Y": -0.68, "H": 0.58}, "Y's_neighbours_Å": "Al 1.70", "other_bonds_changed": {"made": {"Al(M)–O": 1, "Al–O": 1}, "parted": {"Al(M)–O": 1, "O–Zr": 1}}, "gap_at_Γ_eV": {"r²SCAN+rVV10": 3.96, "PBE0-D3(BJ)": 5.72}}, "atoms_about_M_at_the_top_Å": "Al(M) 0.00 0.00 0.00; O -1.10 0.97 0.98; O 0.10 -1.38 -1.12; H(Y) 1.78 -0.15 -0.14; O 0.12 1.35 -1.21; H(H) 1.75 0.29 0.55; O 0.03 -1.36 1.46; O(X) 1.37 1.13 1.79; O -2.35 0.05 -1.22; Al -0.22 2.26 1.95; Al 1.65 2.15 -1.45; Al 1.52 -2.43 -1.54; O 0.75 3.33 0.55; O 1.52 -3.10 0.26; O 2.51 0.84 -2.36; O 2.98 2.11 -0.27; O 3.45 -1.07 0.98; O -0.43 0.98 3.60; O 3.29 -1.96 -1.44; Zr 2.62 2.88 1.56; Zr 4.11 0.44 -0.97; O 2.60 -0.78 3.37; Zr 1.71 1.07 3.93; O 1.10 3.05 3.18; O 3.57 1.72 2.98", "rates": {"25 °C": {"log10_prefactor_per_s": 13.3, "log10_rate_once_there_per_s": 7.7, "log10_rate_at_1_bar_per_s": -17.2, "its_range_over_the_methods": [-19.2, -14.7], "free_energy_of_reaction_eV": 1.34}, "400 °C": {"log10_prefactor_per_s": 13.1, "log10_rate_once_there_per_s": 10.6, "log10_rate_at_1_bar_per_s": -4.1, "its_range_over_the_methods": [-5.0, -3.0], "free_energy_of_reaction_eV": 1.87}, "900 °C": {"log10_prefactor_per_s": 13.0, "log10_rate_once_there_per_s": 11.6, "log10_rate_at_1_bar_per_s": 0.3, "its_range_over_the_methods": [-0.2, 1.0], "free_energy_of_reaction_eV": 2.59}}}}, {"cell": 2, "atoms_M_and_X": [8, 32], "chosen_for": "being typical", "outcome": "The path has one saddle. The molecule rests on another atom than M, and the barrier includes its move from there, where it may split more easily. With the rest of the film held, the reacting atoms have no unstable vibration at the top, so their softest stands in for it, and any rate is rougher. M and X stay bonded in the products.", "over_the_free_gas_and_the_bare_film_eV": {"before the top": {"r²SCAN+rVV10": 1.28, "r²SCAN": 1.4, "rev-vdW-DF2": 1.34, "PBE0-D3(BJ)": 1.17}, "top": {"r²SCAN+rVV10": 2.25, "r²SCAN": 2.38, "rev-vdW-DF2": 2.3, "PBE0-D3(BJ)": 2.08}, "products": {"r²SCAN+rVV10": 1.18, "r²SCAN": 1.32, "rev-vdW-DF2": 1.21, "PBE0-D3(BJ)": 1.04}}, "barrier_eV": {"r²SCAN+rVV10": 0.97, "r²SCAN": 0.97, "rev-vdW-DF2": 0.96, "PBE0-D3(BJ)": 0.91}, "r²SCAN+rVV10": {"zero-point_energies_to_add_eV": {"before the top": 0.23, "top": 0.19, "products": 0.25}, "bare_film": {"M's_neighbours_Å": "O 1.73, O 1.75, O 1.78, O 1.79", "X's_neighbours_Å": "Al 1.73, Al 1.85, Zr 2.08", "angles_at_X_from_M_degrees": [117, 130], "distances_Å": {"M–X": 1.73}, "Bader_charges": {"M": 2.48, "X": -1.54}, "gap_at_Γ_eV": {"r²SCAN+rVV10": 4.17, "PBE0-D3(BJ)": 6.1}}, "before the top": {"distances_Å": {"M–X": 1.74, "M–Y": 2.38, "Y–H": 0.74, "X–H": 2.11}, "Bader_charges": {"M": 2.48, "X": -1.54, "Y": -0.1, "H": 0.09}, "Y's_neighbours_Å": "H 0.74, Zr 2.12", "other_bonds_changed": {"made": {"Zr–H(Y)": 1}}, "gap_at_Γ_eV": {"r²SCAN+rVV10": 4.1, "PBE0-D3(BJ)": 6.02}}, "top": {"distances_Å": {"M–X": 1.81, "M–Y": 2.09, "Y–H": 1.41, "X–H": 1.01}, "Bader_charges": {"M": 2.48, "X": -1.5, "Y": -0.59, "H": 0.62}, "other_bonds_changed": {"made": {"Zr–H(Y)": 1}}, "gap_at_Γ_eV": {"r²SCAN+rVV10": 3.12, "PBE0-D3(BJ)": 4.83}}, "products": {"distances_Å": {"M–X": 1.88, "M–Y": 1.65, "Y–H": 3.35, "X–H": 0.98}, "Bader_charges": {"M": 2.46, "X": -1.47, "Y": -0.76, "H": 0.64}, "Y's_neighbours_Å": "Al 1.65, Al 1.93", "gap_at_Γ_eV": {"r²SCAN+rVV10": 3.66, "PBE0-D3(BJ)": 5.41}}, "atoms_about_M_at_the_top_Å": "Al(M) 0.00 0.00 0.00; O -0.36 1.61 -0.52; O 1.22 0.02 1.29; O 0.85 -1.42 -0.68; O(X) -1.50 -0.87 0.53; H(H) -1.53 -1.33 -0.38; H(Y) -1.17 -0.70 -1.59; O -1.07 1.24 2.15; Al -1.05 1.63 -2.16; Al 1.05 -2.07 -2.29; Al -1.50 -2.05 2.05; O -0.47 -1.12 3.21; O -1.03 0.42 -3.47; Zr -3.61 -0.02 0.55; O -1.47 -3.35 0.79; O -3.45 -0.31 -1.54; O -2.91 -1.03 2.50; O -0.44 -2.25 -3.29; Zr -2.40 -1.10 -3.07; O -2.55 -2.94 -1.98; O -4.23 -2.03 0.42", "rates": {"25 °C": {"log10_prefactor_per_s": 13.4, "log10_rate_once_there_per_s": -3.0, "log10_rate_at_1_bar_per_s": -33.7, "its_range_over_the_methods": [-35.9, -31.0], "free_energy_of_reaction_eV": 1.74}, "400 °C": {"log10_prefactor_per_s": 13.1, "log10_rate_once_there_per_s": 5.8, "log10_rate_at_1_bar_per_s": -11.4, "its_range_over_the_methods": [-12.4, -10.2], "free_energy_of_reaction_eV": 2.23}, "900 °C": {"log10_prefactor_per_s": 12.9, "log10_rate_once_there_per_s": 8.8, "log10_rate_at_1_bar_per_s": -3.9, "its_range_over_the_methods": [-4.4, -3.2], "free_energy_of_reaction_eV": 2.89}}}}, {"cell": 2, "atoms_M_and_X": [19, 25], "chosen_for": "being typical", "outcome": "The path has one saddle.", "over_the_free_gas_and_the_bare_film_eV": {"before the top": {"r²SCAN+rVV10": 0.59, "r²SCAN": 0.72, "rev-vdW-DF2": 0.64, "PBE0-D3(BJ)": 0.52}, "top": {"r²SCAN+rVV10": 2.06, "r²SCAN": 2.2, "rev-vdW-DF2": 2.07, "PBE0-D3(BJ)": 2.04}, "products": {"r²SCAN+rVV10": 1.5, "r²SCAN": 1.64, "rev-vdW-DF2": 1.54, "PBE0-D3(BJ)": 1.37}}, "barrier_eV": {"r²SCAN+rVV10": 1.47, "r²SCAN": 1.48, "rev-vdW-DF2": 1.43, "PBE0-D3(BJ)": 1.52}, "r²SCAN+rVV10": {"zero-point_energies_to_add_eV": {"before the top": 0.16, "top": 0.14, "products": 0.26}, "top's_imaginary_wavenumber_with_the_rest_of_the_film_held_per_cm": 591, "bare_film": {"M's_neighbours_Å": "O 1.74, O 1.82, O 1.83, O 1.90, O 1.92", "X's_neighbours_Å": "Al 1.82, Al 1.83, Zr 2.10", "angles_at_X_from_M_degrees": [105, 152], "distances_Å": {"M–X": 1.83}, "Bader_charges": {"M": 2.51, "X": -1.54}, "gap_at_Γ_eV": {"r²SCAN+rVV10": 4.17, "PBE0-D3(BJ)": 6.1}}, "before the top": {"distances_Å": {"M–X": 1.85, "M–Y": 2.44, "Y–H": 0.74, "X–H": 2.45}, "Bader_charges": {"M": 2.51, "X": -1.54, "Y": -0.02, "H": -0.02}, "Y's_neighbours_Å": "H 0.74", "gap_at_Γ_eV": {"r²SCAN+rVV10": 4.17, "PBE0-D3(BJ)": 6.1}}, "top": {"distances_Å": {"M–X": 2.86, "M–Y": 1.76, "Y–H": 1.04, "X–H": 1.19}, "Bader_charges": {"M": 2.48, "X": -1.46, "Y": -0.54, "H": 0.38}, "other_bonds_changed": {"made": {"Al–O(X)": 1}}, "gap_at_Γ_eV": {"r²SCAN+rVV10": 3.87, "PBE0-D3(BJ)": 5.84}}, "products": {"distances_Å": {"M–X": 2.9, "M–Y": 1.81, "Y–H": 2.15, "X–H": 0.98}, "Bader_charges": {"M": 2.48, "X": -1.48, "Y": -0.67, "H": 0.61}, "Y's_neighbours_Å": "Al 1.81, Zr 2.10", "other_bonds_changed": {"made": {"Al–O(X)": 1, "Zr–H(Y)": 1}}, "gap_at_Γ_eV": {"r²SCAN+rVV10": 3.96, "PBE0-D3(BJ)": 5.91}}, "atoms_about_M_at_the_top_Å": "Al(M) 0.00 0.00 0.00; O -0.40 -1.39 0.91; H(Y) -1.56 0.54 -0.60; O 1.72 0.53 0.12; O 0.19 -0.82 -1.66; O -0.26 1.47 1.18; H(H) -1.02 1.25 -1.12; Al 1.55 1.84 1.42; O(X) -0.62 1.95 -2.00; Al -1.36 2.81 1.14; Zr -1.02 0.04 -3.25; O 1.91 1.78 -2.54; O -2.51 -1.13 -2.47; O -2.31 3.13 -0.29; Al -2.37 2.62 -2.04; Al 0.87 3.23 -2.36; O -2.41 1.59 -3.62; O -0.03 4.54 -1.39; O 0.27 3.76 -4.01", "rates": {"25 °C": {"log10_prefactor_per_s": 12.9, "log10_rate_once_there_per_s": -11.9, "log10_rate_at_1_bar_per_s": -29.7, "its_range_over_the_methods": [-32.1, -29.4], "free_energy_of_reaction_eV": 2.07}, "400 °C": {"log10_prefactor_per_s": 12.5, "log10_rate_once_there_per_s": 1.5, "log10_rate_at_1_bar_per_s": -9.7, "its_range_over_the_methods": [-10.8, -9.6], "free_energy_of_reaction_eV": 2.59}, "900 °C": {"log10_prefactor_per_s": 12.2, "log10_rate_once_there_per_s": 5.9, "log10_rate_at_1_bar_per_s": -2.9, "its_range_over_the_methods": [-3.5, -2.8], "free_energy_of_reaction_eV": 3.28}}}}, {"cell": 3, "atoms_M_and_X": [5, 22], "chosen_for": "a low top", "outcome": "The path has one saddle. M and X stay bonded in the products.", "over_the_free_gas_and_the_bare_film_eV": {"before the top": {"r²SCAN+rVV10": 0.58, "r²SCAN": 0.7, "rev-vdW-DF2": 0.65, "PBE0-D3(BJ)": 0.46}, "top": {"r²SCAN+rVV10": 1.37, "r²SCAN": 1.51, "rev-vdW-DF2": 1.42, "PBE0-D3(BJ)": 1.28}, "products": {"r²SCAN+rVV10": 0.97, "r²SCAN": 1.11, "rev-vdW-DF2": 1.07, "PBE0-D3(BJ)": 0.8}}, "barrier_eV": {"r²SCAN+rVV10": 0.8, "r²SCAN": 0.81, "rev-vdW-DF2": 0.77, "PBE0-D3(BJ)": 0.82}, "r²SCAN+rVV10": {"zero-point_energies_to_add_eV": {"before the top": 0.2, "top": 0.11, "products": 0.26}, "top's_imaginary_wavenumber_with_the_rest_of_the_film_held_per_cm": 917, "bare_film": {"M's_neighbours_Å": "O 1.80, O 1.81, O 1.86, O 1.88, O 1.96", "X's_neighbours_Å": "Al 1.81, Zr 2.01, Zr 2.25", "angles_at_X_from_M_degrees": [101, 125], "distances_Å": {"M–X": 1.81}, "Bader_charges": {"M": 2.51, "X": -1.4}, "gap_at_Γ_eV": {"r²SCAN+rVV10": 3.92, "PBE0-D3(BJ)": 5.81}}, "before the top": {"distances_Å": {"M–X": 1.82, "M–Y": 2.34, "Y–H": 0.75, "X–H": 2.19}, "Bader_charges": {"M": 2.51, "X": -1.4, "Y": -0.08, "H": 0.04}, "Y's_neighbours_Å": "H 0.75", "gap_at_Γ_eV": {"r²SCAN+rVV10": 3.91, "PBE0-D3(BJ)": 5.8}}, "top": {"distances_Å": {"M–X": 1.89, "M–Y": 2.13, "Y–H": 1.09, "X–H": 1.18}, "Bader_charges": {"M": 2.51, "X": -1.38, "Y": -0.58, "H": 0.46}, "other_bonds_changed": {"made": {"Al–O": 1}}, "gap_at_Γ_eV": {"r²SCAN+rVV10": 3.5, "PBE0-D3(BJ)": 5.2}}, "products": {"distances_Å": {"M–X": 1.92, "M–Y": 1.9, "Y–H": 2.0, "X–H": 0.98}, "Bader_charges": {"M": 2.51, "X": -1.41, "Y": -0.75, "H": 0.64}, "Y's_neighbours_Å": "Al 1.71, Al 1.90", "other_bonds_changed": {"made": {"Al–H(Y)": 1, "Al–O": 1}}, "gap_at_Γ_eV": {"r²SCAN+rVV10": 3.3, "PBE0-D3(BJ)": 5.04}}, "atoms_about_M_at_the_top_Å": "Al(M) 0.00 0.00 0.00; O 0.06 -0.27 -1.76; O 1.02 1.54 0.29; O(X) -1.04 -1.27 0.95; O -1.36 1.25 0.45; O 1.44 -1.27 0.36; H(H) -0.65 -0.52 1.79; H(Y) 0.01 0.28 2.11; Al -0.16 2.10 1.58; O -0.54 -3.09 -0.70; Zr 0.49 -3.02 1.13; Zr -2.45 -2.51 -0.13; O 0.77 -2.01 3.05; O -3.79 -0.79 0.36; O -1.30 2.17 3.12; O 1.06 2.99 2.77; O -1.29 -3.56 2.21; O -1.15 -0.82 4.26; O 1.20 0.95 4.22; Al 0.65 -0.76 4.44", "rates": {"25 °C": {"log10_prefactor_per_s": 14.1, "log10_rate_once_there_per_s": 0.6, "log10_rate_at_1_bar_per_s": -17.5, "its_range_over_the_methods": [-19.9, -16.0], "free_energy_of_reaction_eV": 1.54}, "400 °C": {"log10_prefactor_per_s": 13.4, "log10_rate_once_there_per_s": 7.4, "log10_rate_at_1_bar_per_s": -4.2, "its_range_over_the_methods": [-5.2, -3.5], "free_energy_of_reaction_eV": 2.05}, "900 °C": {"log10_prefactor_per_s": 13.1, "log10_rate_once_there_per_s": 9.7, "log10_rate_at_1_bar_per_s": 0.3, "its_range_over_the_methods": [-0.3, 0.7], "free_energy_of_reaction_eV": 2.73}}}}], "run_times": ["r²SCAN+rVV10 relaxation of the film alone, in VASP, 3 runs (110 atoms): 172 to 228 s each on 16 vCPUs (AMD EPYC, Intel Xeon).", "a search for the reaction's paths with the learned potential PET-MAD and D3(BJ), 3 runs (112 atoms): 6,360 to 9,470 s each on 8 vCPUs (AMD EPYC, Intel Xeon).", "r²SCAN+rVV10 search for the saddle and its two sides, in VASP, with the learned potential PET-MAD choosing the steps, 6 runs (112 atoms): 1,678 to 3,028 s each on 16 vCPUs (AMD EPYC, Intel Xeon).", "r²SCAN+rVV10 relaxation of the products, in VASP, with the learned potential PET-MAD choosing the steps, 6 runs (112 atoms): 157 to 421 s each on 16 vCPUs (AMD EPYC, Intel Xeon).", "single points in r²SCAN+rVV10, then rev-vdW-DF2, then r²SCAN, then PBE0-D3(BJ), in VASP, 22 runs (2 to 112 atoms): 162 to 4,864 s each on 16 vCPUs (AMD EPYC, Intel Xeon).", "r²SCAN+rVV10 vibrations of the reacting atoms, by finite differences, in VASP, 24 runs (110 to 112 atoms): 552 to 2,010 s each on 16 vCPUs (AMD EPYC, Intel Xeon).", "r²SCAN+rVV10 single points with no spin, opposed spins and as a triplet, in VASP, 12 runs (112 atoms): 655 to 1,892 s each on 16 vCPUs (AMD EPYC, Intel Xeon).", "r²SCAN+rVV10 relaxation of the film once the gas is taken out, in VASP, with the learned potential PET-MAD choosing the steps, 6 runs (110 atoms): 338 to 1,195 s each on 16 vCPUs (AMD EPYC, Intel Xeon).", "r²SCAN+rVV10 relaxation and vibrations of the free gas, in VASP (2 atoms): 198 s on 16 vCPUs (AMD EPYC)."]}